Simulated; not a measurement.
{"formula": "AgCuZnSnSe4", "space_group": "I-4", "property": "band gap under pressure", "method": {"name": "r²SCAN+rVV10, from cells of slightly less and more volume with the shape and atoms relaxed, at 0 K", "program": "dft", "known_error": "In our tests of r²SCAN on nine mostly stiff crystals without moments, the gap's dE/d ln V was on average 1.0 eV from the measured one and its dE/dP 7 meV per GPa, though a soft crystal's error per GPa can be many times that."}, "notes": ["The remaining notes are on the crystal's structure and ground state.", "The ground state's two gaps alone don't show whether spin–orbit coupling has inverted the bands.", "r²SCAN+rVV10 puts Cu's and Ag's filled d levels too high, so such a compound's gap is typically 0.6 to 1.1 eV too narrow, and can close."], "caution": "Some of these results are doubtful; see the notes after them.", "values": {"gap_slope_with_pressure_meV_per_GPa": 29.9, "gap_slope_with_log_volume_eV": -1.86, "least_direct_gap_slope_with_log_volume_eV": -1.86, "hydrostatic_bulk_modulus_GPa": 62.1}, "structure": {"cell": {"a": 5.806, "c": 11.521}, "sites": [["Ag", "2a", 0, 0, 0], ["Cu", "2c", 0, 0.5, 0.25], ["Zn", "2b", 0, 0, 0.5], ["Sn", "2d", 0, 0.5, 0.75], ["Se", "8g", 0.2257, 0.2497, 0.3726]], "relaxed_in": "r²SCAN+rVV10", "starting_structure": "a calculated one from the Open Quantum Materials Database"}, "ground_state": {"method": "r²SCAN+rVV10", "program": "dft", "energy_above_hull_meV_per_atom": 21, "band_gap_eV": 0.11, "band_gap_with_spin_orbit_eV": 0.07, "magnetic_order": "none"}, "notes_on_the_results": {"notes": ["With 1% less and more volume (steps of 0.01 in ln V), and the shape and atoms relaxed, the pressure changes by +0.64 and −0.61 GPa, which is a bulk modulus of 62.1 GPa. Each 1% of volume changes a by 0.34% and c by 0.33%.", "The r²SCAN+rVV10 gap changes by +19 meV when squeezed and by −18 meV when stretched, so dE/d ln V is −1.86 eV and dE/dP is 29.9 meV per GPa.", "The gap stays direct, so the least direct gap has nearly the same slope.", "Spin–orbit coupling may invert the bands, and these values, which leave it out, could then be far off."]}, "run_times": {"this_property": ["r²SCAN+rVV10 relaxation in a fixed cell, 5 runs (8 atoms, 200 k-points): from 15 s (2 steps) to 49 s (3 steps) on 16 vCPUs, summing to 2.3 min.", "r²SCAN+rVV10 single point with band energies, 3 runs (8 atoms): from 10 s (128 k-points, bands at 97 k-points) to 12 s (200 k-points, bands at 150 k-points) on 16 vCPUs (AMD EPYC), summing to 33 s.", "Together these used 45 vCPU-minutes."]}}